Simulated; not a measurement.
{"formula": "Tl2AgBiBr6", "space_group": "P2_1/c", "property": "Bader charges", "method": {"name": "r²SCAN+rVV10, with Bader's analysis of the density", "program": "our DFT code", "known_error": "In our tests on over 100 crystals, our DFT code's and VASP's mean charges of an element differed by 0.01 e in the median, and by about 0.3 e at most, in perchlorates, where our DFT code's match a calculation with all the electrons."}, "notes": ["A Bader charge is not an oxidation state: in a salt it's usually smaller, and in an alloy it also counts how the atoms share the space.", "Our own script averages the atoms' charges, and gives any maximum of the density on a bond between two like atoms of a non-metal or metalloid to those atoms.", "The values leave out spin–orbit coupling.", "The remaining notes are on the crystal's structure and ground state.", "r²SCAN+rVV10 puts Cu's and Ag's filled d levels too high, so such a compound's gap is typically 1 to 2 eV too narrow, and can close.", "With spin–orbit coupling a gap in r²SCAN+rVV10 is usually too narrow, so it needn't be nearer the real one than the gap without."], "values": {"mean_charges_e": {"Tl": 0.71, "Ag": 0.56, "Bi": 1.49, "Br": -0.58}, "mean_basin_volumes_Å3": {"Tl": 31.1, "Ag": 19.5, "Bi": 21.9, "Br": 35.7}}, "structure": {"cell": {"a": 7.237, "b": 8.065, "c": 12.954, "beta": 122.83}, "sites": [["Tl", "4e", 0.2056, 0.0971, 0.7491], ["Ag", "2a", 0, 0, 0], ["Bi", "2d", 0.5, 0, 0.5], ["Br", "4e", 0.1233, 0.1864, 0.4521], ["Br", "4e", 0.2792, 0.6873, 0.4544], ["Br", "4e", 0.353, 0.0163, 0.246]], "relaxed_in": "r²SCAN+rVV10", "starting_structure": "a calculated one from the Alexandria database"}, "ground_state": {"method": "r²SCAN+rVV10", "program": "our DFT code", "energy_above_hull_meV_per_atom": 12, "magnetic_order": "none"}, "run_times": {"this_property": ["Our DFT code, r²SCAN+rVV10 single point with Bader charges (20 atoms, 72 k-points): 17 s on 16 vCPUs (AMD EPYC)."]}}